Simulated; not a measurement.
{"material": "amorphous Dy₀.₈Ta₀.₂O₁.₇ on GaN", "family": "amorphous insulators on GaN and silicon carbide", "design": {"channel": "GaN", "host": "Dy", "guest": "Ta", "share": 0.2, "nitrogen": 0}, "what": "one periodic stack of amorphous Dy₀.₈Ta₀.₂O₁.₇ and GaN(0001), with two interfaces", "formula": "Dy32Ga120Ta8H18N120O77", "method": "Quenched from the melt with the learned potential PET-MAD, and partly relaxed in r²SCAN (our DFT code) with the channel's inner planes held. The barriers use this stack's line-up, HSE06 edges for the channel, and dielectric-dependent PBE0 edges for the vibrating glass. The channel is two mirrored halves, whose backs are capped with hydrogen and face each other across a gap.", "check_against_measurements": {"summary": "Barriers for holes were compared with 18 photoemission values from three groups, mostly of simple oxides on GaN. A change of insulator within one group's values was 0.63 eV off, against 1.03 eV for predicting no change, but among the metal oxides alone it was hardly better than predicting no change. Barriers for electrons failed the same check (1.6 eV off, no better than no change), and oxynitrides, the interface's own dipole and the other properties are unchecked.", "properties": {"barrier for holes": {"bar": "missed, with an error in a change of 0.63 eV, where 0.5 was allowed and predicting no change gives 1.03", "least_change_taken_as_resolved": "0.65 eV"}}, "failed": {"barrier for electrons": "an error in a change of 1.63 eV, against a bar of 0.50 and 1.60 for predicting no change"}}, "known_limit": "Against 12 measured cases on GaN and SiC, ten of this method's conduction edges were within about 0.8 eV, as often high as low. MgO's was about 3 eV too low, and that of an oxide of Al and Ti 1.5 eV too high. So a change in the barrier for electrons between insulators was no better than predicting none. Where our DFT code holds a lanthanide's 4f shell in the core, it uses pslibrary's PAW files with an added f projector. That projector was set by agreement with VASP, so a repeat in VASP isn't wholly independent.", "caveats": ["The learned potential treated Dy as Y. DFT has Dy with its 4f shell in the core, so the edges leave out any 4f levels.", "By our own rule, a cell is partly crystallised if its cations' strongest Bragg peak is over half a perfect crystal's. Glassy ones have 0.15 to 0.4 of it, and some lie between.", "The hybrid's gaps of these glasses can miss those of real films by about 2 eV either way. Silica's is 9.9 eV against a measured 8.9 (Afanas'ev and Stesmans, 2000), and MgO's barriers on GaN are 2.3 eV for holes and 0.1 for electrons, against a measured 1.2 and 2.8 (Supardan and colleagues, 2019)."], "quench_ps": 13.8, "partly_crystallised": false, "strongest_bragg_peak_of_the_cations": 0.238, "barriers_ev": {"electrons": 1.251, "holes": 1.35}, "r2scan_gap_at_one_k_point_ev": 2.419, "largest_force_left_ev_angstrom": 0.057, "structure_from_learned_potential": {"lattice_angstrom": [[9.567, 5.524, 0.0], [-9.567, 5.524, 0.0], [0.0, 0.0, 47.276]], "sites_fractional": [["Ga", 0.9943, 0.4969, 0.5914], ["Ga", 0.1575, 0.8281, 0.591], ["Ga", 0.9975, 0.9977, 0.5946], ["Ga", 0.1687, 0.339, 0.5948], ["Ga", 0.3239, 0.6688, 0.5921], ["Ga", 0.3286, 0.1693, 0.593], ["Ga", 0.4972, 0.5043, 0.5944], ["Ga", 0.6634, 0.8322, 0.595], ["Ga", 0.5022, 0.0017, 0.5922], ["Ga", 0.6598, 0.334, 0.5939], ["Ga", 0.8288, 0.6643, 0.5958], ["Ga", 0.8289, 0.1669, 0.5943], ["N", 0.1588, 0.664, 0.5779], ["N", 0.3308, 0.9989, 0.5809], ["N", 0.1612, 0.1667, 0.5803], ["N", 0.332, 0.5048, 0.58], ["N", 0.4981, 0.8327, 0.5803], ["N", 0.4953, 0.3365, 0.58], ["N", 0.6642, 0.6683, 0.5808], ["N", 0.8294, 0.9992, 0.5813], ["N", 0.6654, 0.1697, 0.5798], ["N", 0.8275, 0.4989, 0.58], ["N", 0.9933, 0.832, 0.5797], ["N", 0.9968, 0.3303, 0.5802], ["Ga", 0.1658, 0.6661, 0.5374], ["Ga", 0.3333, 0.0002, 0.5387], ["Ga", 0.1655, 0.1666, 0.539], ["Ga", 0.3333, 0.5001, 0.5388], ["Ga", 0.5004, 0.8329, 0.5386], ["Ga", 0.4997, 0.3342, 0.5387], ["Ga", 0.6666, 0.6669, 0.5393], ["Ga", 0.8328, 0.9997, 0.5393], ["Ga", 0.6673, 0.1678, 0.5385], ["Ga", 0.8323, 0.5004, 0.5388], ["Ga", 0.9981, 0.8331, 0.5386], ["Ga", 0.9998, 0.3325, 0.5388], ["N", 0.0, 0.5, 0.525], ["N", 0.1667, 0.8333, 0.525], ["N", 0.0, 0.0, 0.525], ["N", 0.1667, 0.3333, 0.525], ["N", 0.3333, 0.6667, 0.525], ["N", 0.3333, 0.1667, 0.525], ["N", 0.5, 0.5, 0.525], ["N", 0.6667, 0.8333, 0.525], ["N", 0.5, 0.0, 0.525], ["N", 0.6667, 0.3333, 0.525], ["N", 0.8333, 0.6667, 0.525], ["N", 0.8333, 0.1667, 0.525], ["Ga", 0.0, 0.5, 0.4836], ["Ga", 0.1667, 0.8333, 0.4836], ["Ga", 0.0, 0.0, 0.4836], ["Ga", 0.1667, 0.3333, 0.4836], ["Ga", 0.3333, 0.6667, 0.4836], ["Ga", 0.3333, 0.1667, 0.4836], ["Ga", 0.5, 0.5, 0.4836], ["Ga", 0.6667, 0.8333, 0.4836], ["Ga", 0.5, 0.0, 0.4836], ["Ga", 0.6667, 0.3333, 0.4836], ["Ga", 0.8333, 0.6667, 0.4836], ["Ga", 0.8333, 0.1667, 0.4836], ["N", 0.1667, 0.6667, 0.4701], ["N", 0.3333, 1.0, 0.4701], ["N", 0.1667, 0.1667, 0.4701], ["N", 0.3333, 0.5, 0.4701], ["N", 0.5, 0.8333, 0.4701], ["N", 0.5, 0.3333, 0.4701], ["N", 0.6667, 0.6667, 0.4701], ["N", 0.8333, 1.0, 0.4701], ["N", 0.6667, 0.1667, 0.4701], ["N", 0.8333, 0.5, 0.4701], ["N", 0.0, 0.8333, 0.4701], ["N", 1.0, 0.3333, 0.4701], ["Ga", 0.1667, 0.6667, 0.4287], ["Ga", 0.3333, 1.0, 0.4287], ["Ga", 0.1667, 0.1667, 0.4287], ["Ga", 0.3333, 0.5, 0.4287], ["Ga", 0.5, 0.8333, 0.4287], ["Ga", 0.5, 0.3333, 0.4287], ["Ga", 0.6667, 0.6667, 0.4287], ["Ga", 0.8333, 1.0, 0.4287], ["Ga", 0.6667, 0.1667, 0.4287], ["Ga", 0.8333, 0.5, 0.4287], ["Ga", 0.0, 0.8333, 0.4287], ["Ga", 1.0, 0.3333, 0.4287], ["N", 0.0, 0.5, 0.4151], ["N", 0.1667, 0.8333, 0.4151], ["N", 0.0, 0.0, 0.4151], ["N", 0.1667, 0.3333, 0.4151], ["N", 0.3333, 0.6667, 0.4151], ["N", 0.3333, 0.1667, 0.4151], ["N", 0.5, 0.5, 0.4151], ["N", 0.6667, 0.8333, 0.4151], ["N", 0.5, 0.0, 0.4151], ["N", 0.6667, 0.3333, 0.4151], ["N", 0.8333, 0.6667, 0.4151], ["N", 0.8333, 0.1667, 0.4151], ["Ga", 0.0, 0.5, 0.3737], ["Ga", 0.1667, 0.8333, 0.3737], ["Ga", 0.0, 0.0, 0.3737], ["Ga", 0.1667, 0.3333, 0.3737], ["Ga", 0.3333, 0.6667, 0.3737], ["Ga", 0.3333, 0.1667, 0.3737], ["Ga", 0.5, 0.5, 0.3737], ["Ga", 0.6667, 0.8333, 0.3737], ["Ga", 0.5, 0.0, 0.3737], ["Ga", 0.6667, 0.3333, 0.3737], ["Ga", 0.8333, 0.6667, 0.3737], ["Ga", 0.8333, 0.1667, 0.3737], ["N", 0.1667, 0.6667, 0.3602], ["N", 0.3333, 1.0, 0.3602], ["N", 0.1667, 0.1667, 0.3602], ["N", 0.3333, 0.5, 0.3602], ["N", 0.5, 0.8333, 0.3602], ["N", 0.5, 0.3333, 0.3602], ["N", 0.6667, 0.6667, 0.3602], ["N", 0.8333, 1.0, 0.3602], ["N", 0.6667, 0.1667, 0.3602], ["N", 0.8333, 0.5, 0.3602], ["N", 0.0, 0.8333, 0.3602], ["N", 1.0, 0.3333, 0.3602], ["H", 0.3333, 1.0, 0.3386], ["H", 0.1667, 0.1667, 0.3386], ["H", 0.3333, 0.5, 0.3386], ["H", 0.5, 0.8333, 0.3386], ["H", 0.6667, 0.6667, 0.3386], ["H", 0.6667, 0.1667, 0.3386], ["H", 0.8333, 0.5, 0.3386], ["H", 0.0, 0.8333, 0.3386], ["H", 1.0, 0.3333, 0.3386], ["Ga", 0.0075, 0.5061, 0.0002], ["Ga", 0.1705, 0.838, 0.0022], ["Ga", 0.008, 0.0038, 0.9986], ["Ga", 0.1735, 0.3326, 0.9998], ["Ga", 0.3459, 0.6722, 0.0009], ["Ga", 0.3411, 0.17, 0.9985], ["Ga", 0.5056, 0.5014, 0.0001], ["Ga", 0.6752, 0.8427, 0.0008], ["Ga", 0.4998, 0.0014, 0.0019], ["Ga", 0.675, 0.3356, 0.998], ["Ga", 0.836, 0.6742, 0.9976], ["Ga", 0.8413, 0.1729, 0.0002], ["N", 0.1748, 0.6707, 0.0133], ["N", 0.3365, 0.0051, 0.0145], ["N", 0.1749, 0.1688, 0.0133], ["N", 0.3376, 0.4998, 0.0138], ["N", 0.507, 0.8396, 0.0148], ["N", 0.5079, 0.3342, 0.0126], ["N", 0.6704, 0.6717, 0.0134], ["N", 0.8443, 0.0082, 0.0134], ["N", 0.671, 0.1688, 0.0132], ["N", 0.8385, 0.5053, 0.0121], ["N", 0.0023, 0.8365, 0.0137], ["N", 0.0085, 0.3392, 0.0131], ["Ga", 0.1678, 0.6668, 0.0549], ["Ga", 0.3337, 0.0014, 0.0554], ["Ga", 0.1678, 0.1666, 0.0545], ["Ga", 0.3338, 0.4994, 0.0548], ["Ga", 0.5011, 0.834, 0.0555], ["Ga", 0.501, 0.3329, 0.0542], ["Ga", 0.6674, 0.6672, 0.0545], ["Ga", 0.8354, 0.0013, 0.0547], ["Ga", 0.6674, 0.1675, 0.0547], ["Ga", 0.8335, 0.501, 0.054], ["Ga", 0.9993, 0.8336, 0.0547], ["Ga", 0.0014, 0.3341, 0.0547], ["N", 0.0, 0.5, 0.0685], ["N", 0.1667, 0.8333, 0.0685], ["N", 0.0, 0.0, 0.0685], ["N", 0.1667, 0.3333, 0.0685], ["N", 0.3333, 0.6667, 0.0685], ["N", 0.3333, 0.1667, 0.0685], ["N", 0.5, 0.5, 0.0685], ["N", 0.6667, 0.8333, 0.0685], ["N", 0.5, 0.0, 0.0685], ["N", 0.6667, 0.3333, 0.0685], ["N", 0.8333, 0.6667, 0.0685], ["N", 0.8333, 0.1667, 0.0685], ["Ga", 0.0, 0.5, 0.1099], ["Ga", 0.1667, 0.8333, 0.1099], ["Ga", 0.0, 0.0, 0.1099], ["Ga", 0.1667, 0.3333, 0.1099], ["Ga", 0.3333, 0.6667, 0.1099], ["Ga", 0.3333, 0.1667, 0.1099], ["Ga", 0.5, 0.5, 0.1099], ["Ga", 0.6667, 0.8333, 0.1099], ["Ga", 0.5, 0.0, 0.1099], ["Ga", 0.6667, 0.3333, 0.1099], ["Ga", 0.8333, 0.6667, 0.1099], ["Ga", 0.8333, 0.1667, 0.1099], ["N", 0.1667, 0.6667, 0.1234], ["N", 0.3333, 1.0, 0.1234], ["N", 0.1667, 0.1667, 0.1234], ["N", 0.3333, 0.5, 0.1234], ["N", 0.5, 0.8333, 0.1234], ["N", 0.5, 0.3333, 0.1234], ["N", 0.6667, 0.6667, 0.1234], ["N", 0.8333, 1.0, 0.1234], ["N", 0.6667, 0.1667, 0.1234], ["N", 0.8333, 0.5, 0.1234], ["N", 0.0, 0.8333, 0.1234], ["N", 1.0, 0.3333, 0.1234], ["Ga", 0.1667, 0.6667, 0.1648], ["Ga", 0.3333, 1.0, 0.1648], ["Ga", 0.1667, 0.1667, 0.1648], ["Ga", 0.3333, 0.5, 0.1648], ["Ga", 0.5, 0.8333, 0.1648], ["Ga", 0.5, 0.3333, 0.1648], ["Ga", 0.6667, 0.6667, 0.1648], ["Ga", 0.8333, 1.0, 0.1648], ["Ga", 0.6667, 0.1667, 0.1648], ["Ga", 0.8333, 0.5, 0.1648], ["Ga", 0.0, 0.8333, 0.1648], ["Ga", 1.0, 0.3333, 0.1648], ["N", 0.0, 0.5, 0.1783], ["N", 0.1667, 0.8333, 0.1783], ["N", 0.0, 0.0, 0.1783], ["N", 0.1667, 0.3333, 0.1783], ["N", 0.3333, 0.6667, 0.1783], ["N", 0.3333, 0.1667, 0.1783], ["N", 0.5, 0.5, 0.1783], ["N", 0.6667, 0.8333, 0.1783], ["N", 0.5, 0.0, 0.1783], ["N", 0.6667, 0.3333, 0.1783], ["N", 0.8333, 0.6667, 0.1783], ["N", 0.8333, 0.1667, 0.1783], ["Ga", 0.0, 0.5, 0.2197], ["Ga", 0.1667, 0.8333, 0.2197], ["Ga", 0.0, 0.0, 0.2197], ["Ga", 0.1667, 0.3333, 0.2197], ["Ga", 0.3333, 0.6667, 0.2197], ["Ga", 0.3333, 0.1667, 0.2197], ["Ga", 0.5, 0.5, 0.2197], ["Ga", 0.6667, 0.8333, 0.2197], ["Ga", 0.5, 0.0, 0.2197], ["Ga", 0.6667, 0.3333, 0.2197], ["Ga", 0.8333, 0.6667, 0.2197], ["Ga", 0.8333, 0.1667, 0.2197], ["N", 0.1667, 0.6667, 0.2333], ["N", 0.3333, 1.0, 0.2333], ["N", 0.1667, 0.1667, 0.2333], ["N", 0.3333, 0.5, 0.2333], ["N", 0.5, 0.8333, 0.2333], ["N", 0.5, 0.3333, 0.2333], ["N", 0.6667, 0.6667, 0.2333], ["N", 0.8333, 1.0, 0.2333], ["N", 0.6667, 0.1667, 0.2333], ["N", 0.8333, 0.5, 0.2333], ["N", 0.0, 0.8333, 0.2333], ["N", 1.0, 0.3333, 0.2333], ["H", 0.3333, 1.0, 0.2549], ["H", 0.1667, 0.1667, 0.2549], ["H", 0.3333, 0.5, 0.2549], ["H", 0.5, 0.8333, 0.2549], ["H", 0.6667, 0.6667, 0.2549], ["H", 0.6667, 0.1667, 0.2549], ["H", 0.8333, 0.5, 0.2549], ["H", 0.0, 0.8333, 0.2549], ["H", 1.0, 0.3333, 0.2549], ["O", 0.043, 0.2904, 0.7383], ["O", 0.9455, 0.7617, 0.8932], ["Dy", 0.8242, 0.1535, 0.7186], ["O", 0.0369, 0.1273, 0.9068], ["Dy", 0.5628, 0.6813, 0.9377], ["O", 0.2138, 0.578, 0.6792], ["O", 0.082, 0.0298, 0.7561], ["Dy", 0.1438, 0.8172, 0.7749], ["O", 0.8195, 0.6647, 0.6339], ["O", 0.4542, 0.9104, 0.7924], ["Ta", 0.183, 0.1683, 0.9349], ["O", 0.8073, 0.3473, 0.7298], ["O", 0.5219, 0.497, 0.9617], ["O", 0.3741, 0.4939, 0.6993], ["Dy", 0.2794, 0.5447, 0.8119], ["O", 0.6721, 0.148, 0.6835], ["O", 0.5964, 0.0517, 0.741], ["O", 0.2019, 0.4025, 0.8514], ["O", 0.1853, 0.321, 0.9599], ["Dy", 0.4698, 0.5027, 0.7431], ["Dy", 0.233, 0.0888, 0.7202], ["O", 0.5953, 0.3335, 0.8857], ["O", 0.0451, 0.0342, 0.9601], ["Ta", 0.3218, 0.9535, 0.9349], ["Dy", 0.7587, 0.5515, 0.8772], ["O", 0.378, 0.6083, 0.9054], ["Dy", 0.8319, 0.5783, 0.7159], ["O", 0.6868, 0.872, 0.9625], ["O", 0.8133, 0.0102, 0.6803], ["Dy", 0.8129, 0.365, 0.661], ["O", 0.8411, 0.4908, 0.9157], ["O", 0.018, 0.509, 0.9597], ["O", 0.4093, 0.2755, 0.7387], ["O", 0.4835, 0.747, 0.745], ["Dy", 0.9902, 0.4594, 0.7598], ["O", 0.8419, 0.1986, 0.9612], ["O", 0.3793, 0.6691, 0.9631], ["Dy", 0.9592, 0.4532, 0.8254], ["O", 0.1485, 0.6334, 0.7982], ["O", 0.3333, 0.4354, 0.7797], ["Dy", 0.0255, 0.1823, 0.6553], ["O", 0.96, 0.5802, 0.6793], ["O", 0.3304, 0.1663, 0.6319], ["O", 0.9874, 0.6519, 0.7486], ["Dy", 0.4041, 0.7992, 0.8832], ["O", 0.9861, 0.3253, 0.6849], ["Dy", 0.5404, 0.3633, 0.9302], ["O", 0.3241, 0.3235, 0.9117], ["O", 0.7853, 0.9902, 0.7505], ["Dy", 0.4195, 0.6326, 0.6578], ["O", 0.8163, 0.1594, 0.6345], ["Ta", 0.164, 0.4086, 0.7047], ["Ta", 0.3928, 0.964, 0.8268], ["Dy", 0.1323, 0.2403, 0.7741], ["O", 0.3504, 0.1693, 0.9578], ["O", 0.6939, 0.3307, 0.9582], ["O", 0.8521, 0.2789, 0.8542], ["Dy", 0.6562, 0.02, 0.9374], ["O", 0.9939, 0.4989, 0.6307], ["O", 0.1926, 0.5505, 0.7329], ["Dy", 0.4218, 0.4904, 0.8741], ["O", 0.0314, 0.4002, 0.911], ["O", 0.8494, 0.7005, 0.9594], ["O", 0.0557, 0.3553, 0.7971], ["Dy", 0.6612, 0.8174, 0.839], ["O", 0.2743, 0.9178, 0.7377], ["O", 0.4927, 0.5146, 0.6339], ["O", 0.654, 0.4088, 0.6907], ["O", 0.9892, 0.9911, 0.6341], ["Dy", 0.5705, 0.2239, 0.7202], ["O", 0.6105, 0.572, 0.9047], ["Dy", 0.76, 0.583, 0.8013], ["O", 0.6568, 0.8707, 0.904], ["Ta", 0.6528, 0.9952, 0.6595], ["O", 0.1429, 0.8095, 0.6303], ["O", 0.4789, 0.0105, 0.9077], ["O", 0.6435, 0.5986, 0.8414], ["O", 0.5491, 0.9522, 0.8498], ["O", 0.8865, 0.923, 0.8564], ["Dy", 0.0021, 0.6974, 0.9336], ["O", 0.9357, 0.7913, 0.7967], ["Dy", 0.8643, 0.8475, 0.7538], ["O", 0.3975, 0.1367, 0.6871], ["Dy", 0.6336, 0.1717, 0.8706], ["O", 0.2232, 0.9549, 0.8125], ["O", 0.7695, 0.2004, 0.909], ["Dy", 0.4836, 0.3417, 0.6583], ["O", 0.1612, 0.2293, 0.6954], ["Ta", 0.5897, 0.9077, 0.7655], ["O", 0.1809, 0.3517, 0.6331], ["O", 0.4739, 0.9927, 0.9626], ["Dy", 0.0178, 0.2687, 0.8761], ["Dy", 0.3325, 0.9916, 0.6512], ["O", 0.6539, 0.8355, 0.6364], ["O", 0.9107, 0.6117, 0.8412], ["Dy", 0.8386, 0.8211, 0.6607], ["Dy", 0.0382, 0.837, 0.8435], ["O", 0.5201, 0.0029, 0.6321], ["O", 0.6902, 0.6014, 0.7557], ["O", 0.8251, 0.4329, 0.793], ["O", 0.2953, 0.6822, 0.6306], ["Ta", 0.1201, 0.656, 0.6551], ["O", 0.2421, 0.7723, 0.9182], ["O", 0.644, 0.3294, 0.6327], ["O", 0.1786, 0.8522, 0.9634], ["O", 0.4342, 0.668, 0.8473], ["Dy", 0.8753, 0.908, 0.9017], ["Dy", 0.321, 0.7723, 0.7152], ["O", 0.8629, 0.7868, 0.7073], ["O", 0.6649, 0.8347, 0.7939], ["O", 0.2176, 0.8179, 0.6807], ["O", 0.503, 0.8477, 0.6812], ["Ta", 0.8635, 0.3519, 0.9349], ["Dy", 0.2165, 0.5146, 0.9375], ["O", 0.2665, 0.8434, 0.8559], ["O", 0.4862, 0.1482, 0.8355], ["O", 0.2145, 0.0206, 0.9161]]}, "structure_after_r2scan": {"lattice_angstrom": [[9.567, 5.524, 0.0], [-9.567, 5.524, 0.0], [0.0, 0.0, 47.276]], "sites_fractional": [["Ga", 0.9945, 0.4954, 0.5916], ["Ga", 0.1577, 0.8264, 0.5914], ["Ga", 0.9975, 0.9958, 0.5947], ["Ga", 0.1681, 0.3365, 0.5945], ["Ga", 0.3244, 0.6668, 0.5924], ["Ga", 0.3287, 0.1663, 0.5934], ["Ga", 0.4969, 0.5018, 0.5947], ["Ga", 0.6636, 0.83, 0.5951], ["Ga", 0.5031, 1.0, 0.592], ["Ga", 0.6606, 0.3323, 0.5939], ["Ga", 0.8288, 0.6626, 0.5956], ["Ga", 0.8295, 0.1652, 0.5945], ["N", 0.1593, 0.6625, 0.5782], ["N", 0.3314, 0.9966, 0.5809], ["N", 0.1619, 0.1646, 0.5804], ["N", 0.3322, 0.5031, 0.58], ["N", 0.4984, 0.8308, 0.5803], ["N", 0.4953, 0.3342, 0.5802], ["N", 0.6639, 0.6663, 0.5807], ["N", 0.8294, 0.9975, 0.5813], ["N", 0.6662, 0.1683, 0.5798], ["N", 0.828, 0.4974, 0.58], ["N", 0.994, 0.8305, 0.5798], ["N", 0.9967, 0.3289, 0.5802], ["Ga", 0.1658, 0.666, 0.5376], ["Ga", 0.3332, 0.9999, 0.5388], ["Ga", 0.1656, 0.1663, 0.5391], ["Ga", 0.3335, 0.5001, 0.5389], ["Ga", 0.5004, 0.8326, 0.5387], ["Ga", 0.4997, 0.3341, 0.5389], ["Ga", 0.6664, 0.6667, 0.5393], ["Ga", 0.8328, 0.9996, 0.5394], ["Ga", 0.6676, 0.1678, 0.5386], ["Ga", 0.8323, 0.5002, 0.5389], ["Ga", 0.9983, 0.8329, 0.5387], ["Ga", 0.9997, 0.3323, 0.5389], ["N", 0.0, 0.5, 0.525], ["N", 0.1667, 0.8333, 0.525], ["N", 0.0, 0.0, 0.525], ["N", 0.1667, 0.3333, 0.525], ["N", 0.3333, 0.6667, 0.525], ["N", 0.3333, 0.1667, 0.525], ["N", 0.5, 0.5, 0.525], ["N", 0.6667, 0.8333, 0.525], ["N", 0.5, 0.0, 0.525], ["N", 0.6667, 0.3333, 0.525], ["N", 0.8333, 0.6667, 0.525], ["N", 0.8333, 0.1667, 0.525], ["Ga", 0.0, 0.5, 0.4836], ["Ga", 0.1667, 0.8333, 0.4836], ["Ga", 0.0, 0.0, 0.4836], ["Ga", 0.1667, 0.3333, 0.4836], ["Ga", 0.3333, 0.6667, 0.4836], ["Ga", 0.3333, 0.1667, 0.4836], ["Ga", 0.5, 0.5, 0.4836], ["Ga", 0.6667, 0.8333, 0.4836], ["Ga", 0.5, 0.0, 0.4836], ["Ga", 0.6667, 0.3333, 0.4836], ["Ga", 0.8333, 0.6667, 0.4836], ["Ga", 0.8333, 0.1667, 0.4836], ["N", 0.1667, 0.6667, 0.4701], ["N", 0.3333, 1.0, 0.4701], ["N", 0.1667, 0.1667, 0.4701], ["N", 0.3333, 0.5, 0.4701], ["N", 0.5, 0.8333, 0.4701], ["N", 0.5, 0.3333, 0.4701], ["N", 0.6667, 0.6667, 0.4701], ["N", 0.8333, 1.0, 0.4701], ["N", 0.6667, 0.1667, 0.4701], ["N", 0.8333, 0.5, 0.4701], ["N", 0.0, 0.8333, 0.4701], ["N", 1.0, 0.3333, 0.4701], ["Ga", 0.1667, 0.6667, 0.4287], ["Ga", 0.3333, 1.0, 0.4287], ["Ga", 0.1667, 0.1667, 0.4287], ["Ga", 0.3333, 0.5, 0.4287], ["Ga", 0.5, 0.8333, 0.4287], ["Ga", 0.5, 0.3333, 0.4287], ["Ga", 0.6667, 0.6667, 0.4287], ["Ga", 0.8333, 1.0, 0.4287], ["Ga", 0.6667, 0.1667, 0.4287], ["Ga", 0.8333, 0.5, 0.4287], ["Ga", 0.0, 0.8333, 0.4287], ["Ga", 1.0, 0.3333, 0.4287], ["N", 0.0, 0.5, 0.4151], ["N", 0.1667, 0.8333, 0.4151], ["N", 0.0, 0.0, 0.4151], ["N", 0.1667, 0.3333, 0.4151], ["N", 0.3333, 0.6667, 0.4151], ["N", 0.3333, 0.1667, 0.4151], ["N", 0.5, 0.5, 0.4151], ["N", 0.6667, 0.8333, 0.4151], ["N", 0.5, 0.0, 0.4151], ["N", 0.6667, 0.3333, 0.4151], ["N", 0.8333, 0.6667, 0.4151], ["N", 0.8333, 0.1667, 0.4151], ["Ga", 0.0, 0.5, 0.3737], ["Ga", 0.1667, 0.8333, 0.3737], ["Ga", 0.0, 0.0, 0.3737], ["Ga", 0.1667, 0.3333, 0.3737], ["Ga", 0.3333, 0.6667, 0.3737], ["Ga", 0.3333, 0.1667, 0.3737], ["Ga", 0.5, 0.5, 0.3737], ["Ga", 0.6667, 0.8333, 0.3737], ["Ga", 0.5, 0.0, 0.3737], ["Ga", 0.6667, 0.3333, 0.3737], ["Ga", 0.8333, 0.6667, 0.3737], ["Ga", 0.8333, 0.1667, 0.3737], ["N", 0.1667, 0.6667, 0.3602], ["N", 0.3333, 1.0, 0.3602], ["N", 0.1667, 0.1667, 0.3602], ["N", 0.3333, 0.5, 0.3602], ["N", 0.5, 0.8333, 0.3602], ["N", 0.5, 0.3333, 0.3602], ["N", 0.6667, 0.6667, 0.3602], ["N", 0.8333, 1.0, 0.3602], ["N", 0.6667, 0.1667, 0.3602], ["N", 0.8333, 0.5, 0.3602], ["N", 0.0, 0.8333, 0.3602], ["N", 1.0, 0.3333, 0.3602], ["H", 0.3333, 1.0, 0.3386], ["H", 0.1667, 0.1667, 0.3386], ["H", 0.3333, 0.5, 0.3386], ["H", 0.5, 0.8333, 0.3386], ["H", 0.6667, 0.6667, 0.3386], ["H", 0.6667, 0.1667, 0.3386], ["H", 0.8333, 0.5, 0.3386], ["H", 0.0, 0.8333, 0.3386], ["H", 1.0, 0.3333, 0.3386], ["Ga", 0.0046, 0.5034, 0.0002], ["Ga", 0.1681, 0.8355, 0.002], ["Ga", 0.0055, 0.0012, 0.9987], ["Ga", 0.1708, 0.3297, 0.9999], ["Ga", 0.3433, 0.6696, 0.0007], ["Ga", 0.3383, 0.168, 0.9984], ["Ga", 0.5035, 0.4991, 0.9999], ["Ga", 0.673, 0.8399, 0.0005], ["Ga", 0.4971, 0.9988, 0.0015], ["Ga", 0.6719, 0.3327, 0.9982], ["Ga", 0.8341, 0.6719, 0.9974], ["Ga", 0.8381, 0.17, 0.0002], ["N", 0.1724, 0.6684, 0.0132], ["N", 0.3342, 0.0031, 0.0142], ["N", 0.1727, 0.1665, 0.0134], ["N", 0.3355, 0.4975, 0.0136], ["N", 0.505, 0.8374, 0.0145], ["N", 0.5054, 0.332, 0.0126], ["N", 0.6686, 0.6696, 0.0132], ["N", 0.8419, 0.0058, 0.0132], ["N", 0.6683, 0.166, 0.0132], ["N", 0.8361, 0.5028, 0.012], ["N", 0.0004, 0.8343, 0.0136], ["N", 0.0058, 0.3365, 0.013], ["Ga", 0.1675, 0.6667, 0.0548], ["Ga", 0.3335, 0.0012, 0.0552], ["Ga", 0.1676, 0.1664, 0.0546], ["Ga", 0.3336, 0.4993, 0.0548], ["Ga", 0.5008, 0.8339, 0.0553], ["Ga", 0.5006, 0.3327, 0.0542], ["Ga", 0.6673, 0.667, 0.0544], ["Ga", 0.8349, 0.0009, 0.0546], ["Ga", 0.6669, 0.167, 0.0547], ["Ga", 0.8332, 0.5008, 0.054], ["Ga", 0.999, 0.8334, 0.0546], ["Ga", 0.0012, 0.3338, 0.0547], ["N", 0.0, 0.5, 0.0685], ["N", 0.1667, 0.8333, 0.0685], ["N", 0.0, 0.0, 0.0685], ["N", 0.1667, 0.3333, 0.0685], ["N", 0.3333, 0.6667, 0.0685], ["N", 0.3333, 0.1667, 0.0685], ["N", 0.5, 0.5, 0.0685], ["N", 0.6667, 0.8333, 0.0685], ["N", 0.5, 0.0, 0.0685], ["N", 0.6667, 0.3333, 0.0685], ["N", 0.8333, 0.6667, 0.0685], ["N", 0.8333, 0.1667, 0.0685], ["Ga", 0.0, 0.5, 0.1099], ["Ga", 0.1667, 0.8333, 0.1099], ["Ga", 0.0, 0.0, 0.1099], ["Ga", 0.1667, 0.3333, 0.1099], ["Ga", 0.3333, 0.6667, 0.1099], ["Ga", 0.3333, 0.1667, 0.1099], ["Ga", 0.5, 0.5, 0.1099], ["Ga", 0.6667, 0.8333, 0.1099], ["Ga", 0.5, 0.0, 0.1099], ["Ga", 0.6667, 0.3333, 0.1099], ["Ga", 0.8333, 0.6667, 0.1099], ["Ga", 0.8333, 0.1667, 0.1099], ["N", 0.1667, 0.6667, 0.1234], ["N", 0.3333, 1.0, 0.1234], ["N", 0.1667, 0.1667, 0.1234], ["N", 0.3333, 0.5, 0.1234], ["N", 0.5, 0.8333, 0.1234], ["N", 0.5, 0.3333, 0.1234], ["N", 0.6667, 0.6667, 0.1234], ["N", 0.8333, 1.0, 0.1234], ["N", 0.6667, 0.1667, 0.1234], ["N", 0.8333, 0.5, 0.1234], ["N", 0.0, 0.8333, 0.1234], ["N", 1.0, 0.3333, 0.1234], ["Ga", 0.1667, 0.6667, 0.1648], ["Ga", 0.3333, 1.0, 0.1648], ["Ga", 0.1667, 0.1667, 0.1648], ["Ga", 0.3333, 0.5, 0.1648], ["Ga", 0.5, 0.8333, 0.1648], ["Ga", 0.5, 0.3333, 0.1648], ["Ga", 0.6667, 0.6667, 0.1648], ["Ga", 0.8333, 1.0, 0.1648], ["Ga", 0.6667, 0.1667, 0.1648], ["Ga", 0.8333, 0.5, 0.1648], ["Ga", 0.0, 0.8333, 0.1648], ["Ga", 1.0, 0.3333, 0.1648], ["N", 0.0, 0.5, 0.1783], ["N", 0.1667, 0.8333, 0.1783], ["N", 0.0, 0.0, 0.1783], ["N", 0.1667, 0.3333, 0.1783], ["N", 0.3333, 0.6667, 0.1783], ["N", 0.3333, 0.1667, 0.1783], ["N", 0.5, 0.5, 0.1783], ["N", 0.6667, 0.8333, 0.1783], ["N", 0.5, 0.0, 0.1783], ["N", 0.6667, 0.3333, 0.1783], ["N", 0.8333, 0.6667, 0.1783], ["N", 0.8333, 0.1667, 0.1783], ["Ga", 0.0, 0.5, 0.2197], ["Ga", 0.1667, 0.8333, 0.2197], ["Ga", 0.0, 0.0, 0.2197], ["Ga", 0.1667, 0.3333, 0.2197], ["Ga", 0.3333, 0.6667, 0.2197], ["Ga", 0.3333, 0.1667, 0.2197], ["Ga", 0.5, 0.5, 0.2197], ["Ga", 0.6667, 0.8333, 0.2197], ["Ga", 0.5, 0.0, 0.2197], ["Ga", 0.6667, 0.3333, 0.2197], ["Ga", 0.8333, 0.6667, 0.2197], ["Ga", 0.8333, 0.1667, 0.2197], ["N", 0.1667, 0.6667, 0.2333], ["N", 0.3333, 1.0, 0.2333], ["N", 0.1667, 0.1667, 0.2333], ["N", 0.3333, 0.5, 0.2333], ["N", 0.5, 0.8333, 0.2333], ["N", 0.5, 0.3333, 0.2333], ["N", 0.6667, 0.6667, 0.2333], ["N", 0.8333, 1.0, 0.2333], ["N", 0.6667, 0.1667, 0.2333], ["N", 0.8333, 0.5, 0.2333], ["N", 0.0, 0.8333, 0.2333], ["N", 1.0, 0.3333, 0.2333], ["H", 0.3333, 1.0, 0.2549], ["H", 0.1667, 0.1667, 0.2549], ["H", 0.3333, 0.5, 0.2549], ["H", 0.5, 0.8333, 0.2549], ["H", 0.6667, 0.6667, 0.2549], ["H", 0.6667, 0.1667, 0.2549], ["H", 0.8333, 0.5, 0.2549], ["H", 0.0, 0.8333, 0.2549], ["H", 1.0, 0.3333, 0.2549], ["O", 0.0452, 0.2859, 0.7385], ["O", 0.9389, 0.7512, 0.8927], ["Dy", 0.8249, 0.1481, 0.719], ["O", 0.0278, 0.1169, 0.9068], ["Dy", 0.5536, 0.6749, 0.9374], ["O", 0.2135, 0.5707, 0.6789], ["O", 0.0802, 0.0189, 0.7559], ["Dy", 0.1397, 0.8113, 0.7748], ["O", 0.8201, 0.6631, 0.6336], ["O", 0.4513, 0.9067, 0.7919], ["Ta", 0.1762, 0.1611, 0.9351], ["O", 0.8083, 0.3408, 0.7299], ["O", 0.5158, 0.4927, 0.9615], ["O", 0.3756, 0.491, 0.6999], ["Dy", 0.2695, 0.5325, 0.8124], ["O", 0.6729, 0.1437, 0.6836], ["O", 0.5981, 0.0452, 0.7403], ["O", 0.1867, 0.3955, 0.852], ["O", 0.1776, 0.3143, 0.96], ["Dy", 0.4666, 0.4939, 0.7437], ["Dy", 0.2351, 0.0834, 0.7205], ["O", 0.5854, 0.324, 0.8855], ["O", 0.0393, 0.0278, 0.9603], ["Ta", 0.3156, 0.9451, 0.9345], ["Dy", 0.7487, 0.5414, 0.8769], ["O", 0.37, 0.5999, 0.9055], ["Dy", 0.8298, 0.5724, 0.7161], ["O", 0.6812, 0.8653, 0.9621], ["O", 0.8145, 0.0063, 0.6806], ["Dy", 0.8145, 0.3605, 0.6616], ["O", 0.8284, 0.4821, 0.9161], ["O", 0.0115, 0.5031, 0.9596], ["O", 0.4104, 0.2704, 0.7385], ["O", 0.4871, 0.7435, 0.7448], ["Dy", 0.9901, 0.4544, 0.7599], ["O", 0.8341, 0.1921, 0.9612], ["O", 0.3721, 0.6648, 0.9627], ["Dy", 0.9509, 0.4417, 0.8254], ["O", 0.1427, 0.6248, 0.7981], ["O", 0.3244, 0.4248, 0.7796], ["Dy", 0.0275, 0.1787, 0.6559], ["O", 0.9606, 0.576, 0.6797], ["O", 0.3324, 0.159, 0.6321], ["O", 0.9869, 0.646, 0.7483], ["Dy", 0.3952, 0.7891, 0.8829], ["O", 0.9864, 0.32, 0.6853], ["Dy", 0.5342, 0.358, 0.9301], ["O", 0.3143, 0.3177, 0.9117], ["O", 0.7887, 0.9891, 0.752], ["Dy", 0.4217, 0.6294, 0.6584], ["O", 0.8186, 0.1568, 0.6347], ["Ta", 0.165, 0.4047, 0.705], ["Ta", 0.3857, 0.9538, 0.8267], ["Dy", 0.1254, 0.2295, 0.7745], ["O", 0.3448, 0.1675, 0.9577], ["O", 0.6862, 0.3246, 0.9584], ["O", 0.8395, 0.2679, 0.8539], ["Dy", 0.6506, 0.0132, 0.9371], ["O", 0.9936, 0.4964, 0.6309], ["O", 0.1932, 0.5475, 0.7329], ["Dy", 0.4107, 0.4797, 0.8744], ["O", 0.0236, 0.3981, 0.911], ["O", 0.8458, 0.6951, 0.9592], ["O", 0.0489, 0.3461, 0.7969], ["Dy", 0.6522, 0.805, 0.8393], ["O", 0.275, 0.9129, 0.7379], ["O", 0.4905, 0.5082, 0.6341], ["O", 0.6562, 0.4008, 0.6905], ["O", 0.9882, 0.9874, 0.6342], ["Dy", 0.5717, 0.2179, 0.7203], ["O", 0.6008, 0.5637, 0.9042], ["Dy", 0.7545, 0.5741, 0.8014], ["O", 0.6499, 0.8629, 0.9035], ["Ta", 0.6558, 0.9929, 0.6596], ["O", 0.1461, 0.8069, 0.6306], ["O", 0.4739, 0.0011, 0.9073], ["O", 0.6363, 0.5897, 0.8409], ["O", 0.5399, 0.9408, 0.8496], ["O", 0.8766, 0.9067, 0.8562], ["Dy", 0.9959, 0.6886, 0.9332], ["O", 0.9312, 0.7816, 0.7963], ["Dy", 0.8606, 0.8395, 0.7539], ["O", 0.3993, 0.1312, 0.6873], ["Dy", 0.6232, 0.1609, 0.8709], ["O", 0.2156, 0.9451, 0.8129], ["O", 0.7652, 0.195, 0.9089], ["Dy", 0.4856, 0.3355, 0.6582], ["O", 0.1627, 0.2249, 0.6955], ["Ta", 0.5897, 0.9031, 0.7657], ["O", 0.1772, 0.3463, 0.6326], ["O", 0.4691, 0.9879, 0.9622], ["Dy", 0.0043, 0.2611, 0.8773], ["Dy", 0.3383, 0.9857, 0.6518], ["O", 0.6552, 0.8316, 0.6365], ["O", 0.9005, 0.5995, 0.8406], ["Dy", 0.8386, 0.8172, 0.6608], ["Dy", 0.0301, 0.8244, 0.8435], ["O", 0.5246, 0.001, 0.6317], ["O", 0.6879, 0.5928, 0.7555], ["O", 0.8214, 0.4252, 0.7924], ["O", 0.2979, 0.6791, 0.631], ["Ta", 0.1207, 0.6519, 0.6555], ["O", 0.2348, 0.7648, 0.9177], ["O", 0.6462, 0.326, 0.6328], ["O", 0.1733, 0.8452, 0.9631], ["O", 0.4242, 0.6557, 0.8474], ["Dy", 0.8675, 0.8971, 0.9014], ["Dy", 0.3236, 0.7689, 0.7158], ["O", 0.8571, 0.779, 0.7075], ["O", 0.6607, 0.8267, 0.7942], ["O", 0.2187, 0.8129, 0.6812], ["O", 0.5027, 0.8457, 0.6808], ["Ta", 0.8552, 0.3459, 0.9353], ["Dy", 0.2096, 0.5053, 0.9376], ["O", 0.2575, 0.8297, 0.8553], ["O", 0.4772, 0.1372, 0.8356], ["O", 0.2103, 0.0157, 0.9161]]}, "definitions": "The barrier for holes is the channel's valence edge less the insulator's, and that for electrons is the insulator's conduction edge less the channel's. By our own rule, the glass's valence edge passes over one filled level for every 20 anions, which in oxides usually puts it 0.2 to 0.7 eV under the highest, and with nitrogen can put it further. Its conduction edge passes over up to as many empty levels that are spread over fewer than ten atoms.", "run_times": ["r²SCAN and HSE06 on the channel's crystal in our DFT code (4 atoms): 11 s on 16 vCPUs (Intel Xeon).", "melt, quench and vibrations of the glass with PET-MAD, 6 runs (97 atoms): 867 to 1,412 s each on 4 vCPUs (Intel Xeon).", "r²SCAN relaxation of the glass in our DFT code, 6 runs (97 atoms): 192 to 1,013 s each on 16 vCPUs (Intel Xeon).", "levels of the glass in our DFT code, once with HSE06 and twice with dielectric-dependent PBE0, 6 runs (97 atoms): 287 to 488 s each on 16 vCPUs (Intel Xeon).", "melt and quench of the insulator on the channel with PET-MAD, 10 runs (285 atoms): 912 to 1,509 s each on 16 vCPUs (AMD EPYC, Intel Xeon).", "r²SCAN relaxation of the stack in our DFT code, 10 runs (375 atoms): 426 to 1,205 s each on 16 vCPUs (Intel Xeon)."]}